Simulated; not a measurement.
{"formula": "Pu2Br5", "space_group": "P2_1/m", "property": "magnetic ordering temperature, exchange couplings and magnons", "method": {"name": "r²SCAN linear response, with a classical Monte Carlo", "program": "The DFT code and UppASD 6.0.2", "known_error": "Our tests had too few crystals with such spins to give its error, but a weak ferromagnet's temperature can be over ten times too high."}, "notes": ["These values belong to the calculated collinear order, which may well not be the real one, and another order would have others.", "The spins are turned slightly, with all the electrons free to relax, and the energy is mapped on E = −Σ J e·e over pairs of unit vectors, so a positive J favours parallel spins.", "The response is on a k-mesh of 252 points, with 152 empty bands and a smearing of 0.1 eV.", "The Curie–Weiss temperature is much rougher than an ordering temperature, and can have the wrong sign where couplings compete.", "An element's sites are numbered as they come in the structure.", "The remaining notes are on the crystal's structure and ground state.", "A partly filled 5f shell has several states in r²SCAN, and a calculation can end in one that is up to 0.1 eV per atom above the lowest, with another gap and another ranking of the magnetic orders. In our tests, r²SCAN's volumes for metals with moments on plutonium ran from 6% too small to 10% too large. In our tests, r²SCAN put plutonium's dihalides, Pu₂Cl₅ and Pu₂Br₅ 50 to 150 meV per atom below mixtures of the metal and the trihalide. That is doubtful, since a study of the phase diagram of Pu and PuCl₃ found no lower chloride (Los Alamos report LADC-5728).", "The ground state's moments on plutonium are the spins alone, without the orbital moments that spin–orbit coupling brings. The real moments on plutonium, and their order, may be quite different, and in many such metals they vanish.", "DFT can miss strong correlation in the 5f bands of plutonium, so the real states at the Fermi level may be quite different.", "Without a U, r²SCAN+rVV10 can turn an insulating oxide or halide with moments into a metal.", "r²SCAN+rVV10 can give a metal moments that are too large, or that the real one lacks, and can choose the wrong order."], "caution": "Some of these results are doubtful; see the notes after them.", "values": {"curie_temperature_K": null}, "structure": {"cell": {"a": 7.736, "b": 4.187, "c": 13.494, "beta": 88.75}, "sites": [["Pu", "2e", 0.0643, 0.25, 0.1531], ["Pu", "2e", 0.5585, 0.25, 0.6553], ["Br", "2e", 0.1683, 0.25, 0.7715], ["Br", "2e", 0.1535, 0.25, 0.3701], ["Br", "2e", 0.45, 0.25, 0.1791], ["Br", "2e", 0.6657, 0.25, 0.4354], ["Br", "2e", 0.8027, 0.25, 0.9856]], "relaxed_in": "r²SCAN+rVV10", "starting_structure": "a guess, made by putting other elements into another crystal's structure, and relaxing or resizing it with learned potentials"}, "ground_state": {"method": "r²SCAN+rVV10", "program": "dft", "energy_above_hull_meV_per_atom": 0, "magnetic_order": "ferromagnetic"}, "notes_on_the_results": {"notes": ["Because of the f moments of Pu, none of the figures below is given as a value.", "An oxide or a halide without a gap is often a false metal, whose couplings can be far from the real crystal's.", "In this calculation it is a metal. Its spins are Pu1 5.48 and Pu2 5.52 μB, with what they induce around them. Spin–orbit coupling is left out, and the functional describes the f moments of Pu badly, so what follows may be far from the truth.", "The chief couplings in meV, each with the first atom's number of such neighbours: Pu1–Pu1 +10.4 (2 at 4.19 Å), +3.3 (2 at 4.76 Å); Pu2–Pu2 +5.5 (2 at 4.19 Å), +4.7 (2 at 4.79 Å); Pu1–Pu2 +7.4 (2 at 4.46 Å), +1.2 (2 at 5.81 Å).", "All of one atom's couplings add up to: Pu1 +45.9, Pu2 +38.5 meV. The model fades them out between 7 and 14 Å, and each sum is of the faded ones, though the chief couplings are given whole.", "In the model this order is stable against every small turn, so no spiral, canting or other order lies lower.", "In a classical Monte Carlo (UppASD) it orders at 108 K, against 165 K in mean field. The Curie–Weiss temperature is +163 K.", "Magnons, by UppASD's linear spin-wave theory without anisotropy: their band is 24 meV wide, and the stiffness D of ħω = Dq² is 47 meV Å², the geometric mean of three principal values that run from 22 to 77. That is an exchange stiffness A of 0.94 pJ/m. The higher magnons would be broadened by the electrons' spin flips.", "The remaining notes are on the crystal's structure and ground state.", "The crystal's strongest bonds, judged by their lengths, formed layers before its relaxation, and now form a three-dimensional network.", "Spin–orbit coupling takes the ground state's density of states at the Fermi level from 0.86 to 1.19 per eV per atom. So large a change may come from a sharp peak, and is then unreliable."]}, "run_times": {"this_property": ["r²SCAN single point (14 atoms, 36 k-points, spin-polarised, light settings): 3.4 min on 4 vCPUs (Intel Xeon).", "r²SCAN single point with exchange couplings (14 atoms, 252 k-points, spin-polarised): 45 min on 32 vCPUs (Intel Xeon).", "UppASD, classical Heisenberg Monte Carlo temperature scan with the model's ground state and spin waves (4 spins and 196 couplings per cell, supercells of some thousands of spins): 28 s on 16 vCPUs (AMD EPYC).", "Together these used 24 vCPU-hours."]}}